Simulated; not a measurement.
{"material": "amorphous SiO₂/largely crystalline HfO₂ with an oxide layer of 50% C and 50% Y", "family": "dipole layers between amorphous silica and largely crystalline hafnia", "design": {"dopant": "Y", "codopant": "C", "share": 50}, "added_cations_1e14_per_cm2": {"C": 3.63, "Y": 3.63}, "method": "Learned potentials made this structure. NEP89 quenched the two films, and PET-MAD relaxed them, and then, with every mass set to 25 u, melted the middle of the stack at 5000 K, held it at 3200 K for 4.5 ps, cooled it to 1400 K in 9 ps and then to 100 K, and relaxed it. r²SCAN at 500 eV (PAW, Γ point, dipole correction) then relaxed it for up to 12 steps, towards 0.12 eV/Å. Atoms tagged 0 stayed where the potentials put them, and those tagged 2 moved as one body. The undoped stacks' and crystalline oxides' values were calculated beforehand in the DFT code, with the same PAW files. A threshold shift is the vacuum step of a blank, which is the same stack with a layer of HfO₂, less this stack's. In trials with C alone, no chain of bonds joined the silica to the hafnia in 12 of 16 cells. The shift of such a cell is that of two separate faces with the oxide between them, and not of a bonded gate stack. About half of the carbon was free CO₂.", "check_against_measurements": "This method missed its check: for six elements, differences between mean shifts were 0.32 V off, where 0.25 was allowed and predicting no change gives 0.44. That supports a large change's direction, and not its size. The other quantities are unchecked. No measured shift was compared for C. Measured with Y alone, in other stacks: −0.14 V for 0.1 nm of its oxide, and −0.22 V for 0.7 nm (Zheng et al., IEEE Transactions on Electron Devices, 2022).", "limits": "There is no silicon channel, gate metal or fixed charge, and the layer was put at the interface by hand. The potentials have no explicit long-range electrostatics. PET-MAD's energies favour large dipoles more than r²SCAN's do, so it probably exaggerates differences between layers. The slab's free faces can set its gap. The melt's height is fixed by an assumed volume for each oxide, which the added thickness mostly repeats.", "note": "This is one small glass. Its step scatters from glass to glass by 0.6 to 1.2 V, depending on the layer, so only the mean of many is a prediction. A state's shares are as the DFT code divides it among the atoms, and another division would give other shares.", "zero_of_the_shifts": "The blank only adds HfO₂ to HfO₂, which should shift nothing, yet its vacuum step lies 0.26 ± 0.05 V from that of the stack with no layer, for an unknown cause. So the zero of these shifts is unsure by about that much, and those from the blank were mostly more negative than the measured ones.", "threshold_shift_of_all_cells_V": {"mean": -0.481, "standard_error": 0.088, "cells": 124, "mean_from_the_stack_with_no_layer": -0.215}, "r2SCAN": {"vacuum_step_hafnia_less_silica_eV": -0.086, "slab_gap_eV": 3.826, "highest_filled_state_shares": {"O": 0.95, "Si": 0.0, "Hf": 0.05, "C": 0.0, "Y": 0.0}, "lowest_empty_state_shares": {"O": 0.46, "Si": 0.02, "Hf": 0.47, "C": 0.01, "Y": 0.05}, "threshold_shift_V": -1.085, "largest_force_left_eV_per_angstrom": 0.074, "dopants": {"C": {"effective_coordination_number": 2.71, "oxygen_bond_angstrom": 1.252, "share_of_its_oxygens_on_Si": 0.09, "share_of_its_oxygens_on_Hf": 0.36}, "Y": {"effective_coordination_number": 4.44, "oxygen_bond_angstrom": 2.212, "share_of_its_oxygens_on_Si": 0.25, "share_of_its_oxygens_on_Hf": 0.5}}, "Si_O_Si_bridges": 46, "oxygens_on_one_Si": 4, "O_O_bonds": 0}, "structure_from_the_learned_potentials": {"cell_angstrom": [10.5, 10.5, 30.0], "elements": "O O O O O Si Si O O O O O O O Si O O Si O O O Si Si Si Si O O Si O O O Si O Si O O O O O O O Si O O O Si O Si O O Si Si O O Si O Si O O Si Si O O O Si O Si O O Si O Si Hf Hf Hf Hf Hf O O O O Hf O O Hf O Hf Hf Hf O O O O Hf O Hf O O O O O O O O O O O O O O O Hf Hf O Hf O Hf O O O Hf O Hf O O O O Hf O Hf O Hf Hf Hf O O O O O O O O O Hf O C C Y O O O O O O Y C O O O O Y O O C O Y", "tags": "1110111100111110000111101000101100000110110110000100000100101100011000012121212121222121221112221112222122112112122122121111221111112122122122111111111111111111111111", "positions_angstrom": [[2.797, 8.749, 12.902], [2.721, 7.534, 10.633], [2.101, 4.698, 10.231], [6.349, 4.383, 5.931], [6.74, 8.853, 9.587], [2.872, 7.243, 12.249], [1.555, 4.602, 11.756], [4.106, 6.462, 12.98], [3.03, 7.819, 6.284], [0.044, 4.913, 8.662], [10.398, 0.456, 9.979], [5.574, 5.357, 11.375], [7.904, 0.472, 10.579], [6.144, 5.43, 14.121], [2.455, 10.294, 12.343], [4.617, 9.996, 6.452], [5.6, 1.878, 5.938], [1.66, 4.864, 8.718], [2.139, 3.711, 7.686], [1.739, 6.058, 12.48], [7.522, 9.837, 17.233], [5.146, 5.153, 12.915], [2.51, 8.839, 9.663], [7.954, 4.515, 6.196], [6.791, 4.92, 10.441], [3.749, 8.804, 8.633], [10.024, 2.492, 7.617], [2.183, 3.877, 6.065], [6.564, 3.388, 9.873], [4.959, 3.397, 8.011], [1.109, 0.317, 13.03], [9.092, 3.702, 12.391], [3.728, 3.622, 5.635], [8.817, 10.15, 6.332], [9.662, 0.844, 5.6], [1.021, 2.878, 5.47], [1.15, 9.013, 8.63], [4.695, 3.54, 12.916], [6.79, 6.207, 9.39], [2.187, 6.271, 8.123], [10.492, 4.36, 11.94], [3.776, 2.507, 12.024], [5.723, 0.973, 8.41], [9.269, 8.685, 10.164], [2.45, 10.088, 10.698], [6.803, 7.678, 8.483], [1.872, 5.429, 5.656], [10.202, 9.527, 9.114], [5.679, 7.827, 7.314], [3.614, 0.973, 12.587], [5.149, 3.364, 6.383], [10.038, 2.383, 5.99], [9.385, 9.998, 7.833], [8.171, 4.303, 7.811], [5.798, 0.552, 6.828], [4.309, 2.311, 10.46], [9.48, 3.697, 8.559], [8.848, 3.365, 5.45], [9.319, 2.035, 12.086], [4.233, 8.568, 7.119], [7.846, 9.356, 10.651], [9.152, 2.853, 9.862], [7.244, 10.468, 6.449], [8.555, 5.945, 5.679], [9.135, 7.288, 6.398], [2.317, 3.247, 12.23], [5.394, 2.437, 9.233], [8.223, 7.359, 7.757], [0.26, 7.228, 6.576], [1.817, 6.752, 6.612], [8.934, 8.699, 5.597], [9.244, 1.409, 10.575], [0.946, 1.291, 24.114], [7.707, 3.045, 19.132], [3.54, 3.041, 23.029], [0.155, 0.868, 17.537], [8.788, 6.541, 23.006], [3.558, 2.527, 20.773], [2.424, 4.79, 22.734], [6.683, 4.763, 18.898], [7.669, 4.792, 22.721], [9.297, 8.508, 16.897], [4.911, 3.045, 24.503], [7.353, 10.035, 24.539], [6.205, 1.289, 24.125], [8.845, 9.906, 20.907], [3.541, 6.543, 23.026], [7.9, 6.369, 18.998], [8.786, 10.041, 23.005], [2.097, 3.038, 24.55], [0.842, 6.915, 19.576], [9.952, 10.19, 15.914], [9.08, 1.282, 18.729], [6.206, 4.791, 24.123], [10.155, 3.04, 24.481], [0.95, 4.788, 24.116], [8.662, 8.303, 18.935], [3.685, 10.278, 20.897], [7.433, 8.467, 14.367], [4.95, 1.297, 22.544], [4.951, 8.291, 22.542], [7.354, 6.541, 24.537], [2.096, 6.541, 24.543], [6.122, 3.092, 20.6], [7.67, 8.29, 22.718], [10.198, 1.294, 22.524], [8.828, 3.375, 20.799], [0.99, 3.201, 20.466], [10.198, 8.295, 22.526], [8.025, 10.488, 13.634], [1.757, 1.268, 18.555], [6.207, 8.288, 24.121], [10.318, 4.714, 20.379], [7.354, 3.042, 24.539], [0.949, 8.292, 24.114], [3.847, 6.49, 20.982], [3.539, 10.044, 23.026], [4.91, 10.044, 24.498], [3.489, 8.241, 18.832], [2.095, 10.042, 24.547], [1.791, 1.375, 20.506], [8.986, 6.425, 20.793], [5.128, 1.29, 20.511], [1.049, 10.022, 20.743], [10.156, 6.542, 24.48], [4.91, 6.542, 24.502], [8.957, 3.485, 13.994], [10.363, 8.554, 20.397], [10.449, 2.331, 16.122], [4.62, 8.32, 20.373], [0.242, 7.252, 16.587], [5.192, 5.017, 20.336], [8.787, 3.042, 23.006], [7.775, 10.182, 19.261], [2.422, 1.293, 22.731], [10.198, 4.789, 22.528], [2.646, 9.296, 16.538], [2.425, 8.295, 22.733], [4.948, 4.796, 22.543], [4.369, 0.238, 16.41], [10.154, 10.047, 24.48], [7.669, 1.29, 22.728], [6.148, 6.901, 19.964], [1.778, 7.723, 17.9], [7.473, 8.844, 12.18], [3.874, 9.537, 16.297], [7.656, 9.298, 13.45], [9.156, 4.096, 16.135], [4.674, 8.599, 15.92], [9.25, 4.681, 18.563], [10.288, 8.099, 13.316], [8.015, 4.602, 11.545], [6.402, 1.359, 18.785], [7.599, 2.902, 16.923], [6.433, 1.015, 16.609], [3.836, 5.51, 17.665], [6.082, 9.838, 20.245], [7.889, 6.804, 16.931], [0.271, 9.309, 18.239], [2.679, 5.949, 17.316], [6.068, 6.97, 15.593], [4.851, 5.71, 16.948], [9.594, 6.103, 14.259], [9.967, 7.094, 13.784], [3.919, 4.828, 18.77], [10.026, 1.11, 14.187]]}, "structure_after_r2SCAN": {"cell_angstrom": [10.5, 10.5, 30.0], "elements": "O O O O O Si Si O O O O O O O Si O O Si O O O Si Si Si Si O O Si O O O Si O Si O O O O O O O Si O O O Si O Si O O Si Si O O Si O Si O O Si Si O O O Si O Si O O Si O Si Hf Hf Hf Hf Hf O O O O Hf O O Hf O Hf Hf Hf O O O O Hf O Hf O O O O O O O O O O O O O O O Hf Hf O Hf O Hf O O O Hf O Hf O O O O Hf O Hf O Hf Hf Hf O O O O O O O O O Hf O C C Y O O O O O O Y C O O O O Y O O C O Y", "tags": "1110111100111110000111101000101100000110110110000100000100101100011000012121212121222121221112221112222122112112122122121111221111112122122122111111111111111111111111", "positions_angstrom": [[2.773, 8.738, 12.87], [2.703, 7.517, 10.62], [2.147, 4.688, 10.21], [6.349, 4.383, 5.931], [6.727, 8.847, 9.577], [2.875, 7.234, 12.239], [1.553, 4.58, 11.715], [4.166, 6.493, 12.949], [3.03, 7.819, 6.284], [0.044, 4.913, 8.662], [10.404, 0.461, 9.952], [5.461, 5.267, 11.249], [7.898, 0.452, 10.526], [6.222, 5.373, 13.933], [2.416, 10.281, 12.322], [4.617, 9.996, 6.452], [5.6, 1.878, 5.938], [1.66, 4.864, 8.718], [2.139, 3.711, 7.686], [1.799, 5.999, 12.476], [7.212, 10.012, 16.745], [5.132, 5.108, 12.817], [2.504, 8.83, 9.658], [7.954, 4.515, 6.196], [6.727, 4.912, 10.342], [3.749, 8.804, 8.633], [10.024, 2.492, 7.617], [2.183, 3.877, 6.065], [6.552, 3.346, 9.85], [4.959, 3.397, 8.011], [1.059, 0.335, 12.924], [9.047, 3.763, 12.21], [3.728, 3.622, 5.635], [8.817, 10.15, 6.332], [9.662, 0.844, 5.6], [1.021, 2.878, 5.47], [1.15, 9.013, 8.63], [4.628, 3.517, 12.884], [6.722, 6.208, 9.327], [2.187, 6.271, 8.123], [10.475, 4.385, 11.785], [3.721, 2.469, 11.995], [5.723, 0.973, 8.41], [9.268, 8.674, 10.146], [2.459, 10.082, 10.675], [6.803, 7.678, 8.483], [1.872, 5.429, 5.656], [10.202, 9.527, 9.114], [5.679, 7.827, 7.314], [3.596, 0.947, 12.576], [5.149, 3.364, 6.383], [10.038, 2.383, 5.99], [9.385, 9.998, 7.833], [8.171, 4.303, 7.811], [5.798, 0.552, 6.828], [4.277, 2.286, 10.439], [9.48, 3.697, 8.559], [8.848, 3.365, 5.45], [9.304, 2.078, 11.98], [4.233, 8.568, 7.119], [7.847, 9.341, 10.625], [9.091, 2.832, 9.811], [7.244, 10.468, 6.449], [8.555, 5.945, 5.679], [9.135, 7.288, 6.398], [2.253, 3.191, 12.18], [5.37, 2.417, 9.227], [8.223, 7.359, 7.757], [0.26, 7.228, 6.576], [1.817, 6.752, 6.612], [8.934, 8.699, 5.597], [9.226, 1.394, 10.515], [0.619, 1.393, 23.627], [7.359, 3.144, 18.704], [3.214, 3.143, 22.542], [-0.16, 0.989, 17.244], [8.462, 6.643, 22.519], [3.219, 2.663, 20.316], [2.097, 4.892, 22.247], [6.339, 4.877, 18.453], [7.342, 4.894, 22.235], [8.94, 8.633, 16.393], [4.584, 3.147, 24.016], [7.026, 10.137, 24.052], [5.878, 1.392, 23.639], [8.487, 9.972, 20.421], [3.214, 6.645, 22.54], [7.558, 6.482, 18.578], [8.46, 10.143, 22.518], [1.771, 3.141, 24.064], [0.51, 7.007, 19.067], [9.746, 10.359, 15.586], [8.725, 1.389, 18.37], [5.879, 4.893, 23.636], [9.829, 3.143, 23.994], [0.623, 4.89, 23.629], [8.297, 8.413, 18.426], [3.318, 10.39, 20.413], [7.692, 8.512, 14.318], [4.624, 1.399, 22.057], [4.624, 8.393, 22.056], [7.028, 6.643, 24.05], [1.769, 6.643, 24.056], [5.775, 3.186, 20.129], [7.343, 8.392, 22.232], [9.871, 1.396, 22.038], [8.498, 3.504, 20.337], [0.632, 3.273, 19.958], [9.872, 8.397, 22.039], [7.937, 10.576, 13.466], [1.51, 1.312, 18.152], [5.88, 8.39, 23.634], [10.017, 4.82, 19.917], [7.027, 3.144, 24.052], [0.623, 8.394, 23.627], [3.498, 6.586, 20.488], [3.212, 10.146, 22.539], [4.583, 10.146, 24.011], [3.169, 8.308, 18.322], [1.768, 10.144, 24.06], [1.457, 1.447, 20.098], [8.67, 6.559, 20.326], [4.762, 1.404, 20.023], [0.689, 10.11, 20.293], [9.83, 6.644, 23.994], [4.583, 6.645, 24.016], [8.814, 3.551, 13.772], [10.012, 8.637, 19.909], [10.209, 2.513, 15.906], [4.262, 8.423, 19.889], [-0.09, 7.406, 16.075], [4.822, 5.114, 19.844], [8.46, 3.144, 22.519], [7.412, 10.28, 18.792], [2.096, 1.395, 22.244], [9.871, 4.891, 22.041], [2.437, 9.286, 15.994], [2.098, 8.397, 22.246], [4.622, 4.898, 22.056], [4.024, 0.376, 15.967], [9.827, 10.149, 23.993], [7.342, 1.392, 22.241], [5.786, 7.016, 19.483], [1.441, 7.854, 17.402], [7.475, 8.813, 12.14], [3.643, 9.646, 15.808], [7.726, 9.354, 13.369], [8.838, 4.302, 15.849], [4.544, 8.799, 15.418], [8.919, 4.8, 18.13], [10.322, 8.058, 13.039], [8.013, 4.703, 11.358], [6.056, 1.467, 18.311], [7.291, 3.023, 16.516], [6.095, 1.188, 16.137], [3.455, 5.618, 17.155], [5.704, 9.943, 19.743], [7.59, 6.829, 16.512], [-0.053, 9.393, 17.818], [2.296, 6.039, 16.804], [5.812, 7.052, 15.229], [4.469, 5.839, 16.428], [9.488, 6.077, 13.907], [9.932, 7.074, 13.505], [3.564, 4.928, 18.247], [9.984, 1.304, 14.036]]}, "run_times": ["melt and quench of 2 cells with the learned potential PET-MAD, 64 runs (166 atoms): 2,106 to 6,745 s each on 4 vCPUs (AMD EPYC, Intel Xeon).", "r²SCAN relaxation, 125 runs (166 atoms): 161 to 999 s each on 16 vCPUs (AMD EPYC, Intel Xeon).", "HSE06 single point, 4 runs (166 atoms): 435 to 1,223 s each on 16 vCPUs (AMD EPYC, Intel Xeon)."]}